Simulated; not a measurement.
{"formula": "Ag2InGaO4", "space_group": "P-3m1", "property": "spin–orbit splittings at the band edges", "method": {"name": "r²SCAN with spin–orbit coupling", "program": "dft", "known_error": "In our tests on 11 semiconductors with no atom heavier than tellurium, r²SCAN's split-off energies were typically 5% under the measured ones (in Carrier and Wei, arXiv:cond-mat/0403409), while its gaps are usually too narrow, and its spin splittings have had only one test against measurement (Sakano et al., arXiv:1205.3005)."}, "notes": ["The bands, and so the gap, were made self-consistent with spin–orbit coupling, with no atom moved.", "The crystal has an inversion, which with time reversal keeps every level twofold, so no band's spins are split.", "The remaining notes are on the crystal's structure and ground state.", "r²SCAN puts Cu's and Ag's filled d levels too high, so such a compound's gap is typically 0.8 to 1.5 eV too narrow, and can close."], "values": {"r²SCAN_gap_without_the_coupling_eV": 0.85, "r²SCAN_gap_with_the_coupling_eV": 0.84, "valence_top_at": "M", "conduction_bottom_at": "Γ", "valence_spin_splitting_meV": 0, "valence_spin_splitting_coefficient_α_eV_Å": 0, "conduction_spin_splitting_meV": 0, "conduction_spin_splitting_coefficient_α_eV_Å": 0}, "structure": {"cell": {"a": 3.129, "c": 12.581}, "sites": [["Ag", "2d", "1/3", "2/3", 0.2575], ["In", "1a", 0, 0, 0], ["Ga", "1b", 0, 0, 0.5], ["O", "2d", "1/3", "2/3", 0.0915], ["O", "2d", "1/3", "2/3", 0.4242]], "relaxed_in": "r²SCAN", "starting_structure": "a calculated one from the Open Quantum Materials Database"}, "ground_state": {"method": "r²SCAN", "program": "dft", "energy_above_hull_meV_per_atom": 49, "magnetic_order": "none"}, "notes_on_the_results": {"notes": ["Without the coupling, neither edge is a threefold level that lies clear of the other bands, so no split-off energy is given."]}, "run_times": {"this_property": ["r²SCAN+SOC single point with band energies (8 atoms, 225 k-points, with a search for the band edges over many further k-points): 11 s on 16 vCPUs (AMD EPYC)."]}}